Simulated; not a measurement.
{"formula": "MgPt7In2P2", "space_group": "I4/mmm", "property": "orbital make-up of the electronic states", "method": {"name": "r²SCAN, with Löwdin's projections of the states", "program": "our DFT code", "known_error": "In our tests on 61 crystals, our DFT code and VASP agreed within 0.05 eV on a centre and 1 point on a share nine times in ten, but another choice of orbitals often changes a share by 10 to 60% of itself, and typically moves a centre by 0.1 eV, or by 0.3 for an early metal's d and 0.7 for a metal's p."}, "notes": ["Our DFT code projects the states on free atoms' orbitals, made orthogonal by Löwdin's method, and our own script averages over energy, so counts and shares are approximate.", "A shell's centre is the mean energy of the middle 80% of its filled states, over all its element's atoms, and its marks are the means around their 10% and 90% points. Its count includes its share of the bonds, so a formally empty shell has one too.", "Energies are from the Fermi level, and states are counted down to −12 eV, or −17 for In 5s, In 5p and P 3p. A shell may have gaps between its marks, so its centre is a mean and needn't be a level. Weight in a distant band can pull a mark far out, and the centre too.", "Densities of states are of both spins, and are converged to about 5%, except beside narrow peaks and in dips. Those at the Fermi level are averaged over about 0.1 eV, so beside a steep edge they take in its tail.", "The rest of the states lies in shells that aren't named, such as most elements' outer s, or in no orbital, as between the atoms. Most metals' empty p shells aren't projected on, so their neighbours' counts and shares take in part of that weight.", "These states are calculated without spin–orbit coupling, which would split In 5p and Pt 5d."], "structure": {"cell": {"a": 3.862, "c": 29.451}, "sites": [["Mg", "2a", 0, 0, 0], ["Pt", "2b", 0, 0, 0.5], ["Pt", "4e", 0, 0, 0.3077], ["Pt", "8g", 0, 0.5, 0.0709], ["In", "4e", 0, 0, 0.2121], ["P", "4e", 0, 0, 0.3846]], "relaxed_in": "r²SCAN", "starting_structure": "a calculated one from the Alexandria database"}, "values": {"filled_shells": {"Pt 5d": {"electrons_per_atom": 8.9, "centre_eV": -3.44, "lower_mark_eV": -6.0, "upper_mark_eV": -1.4}, "In 5s": {"electrons_per_atom": 1.3, "centre_eV": -5.33, "lower_mark_eV": -7.9, "upper_mark_eV": -1.2}, "In 5p": {"electrons_per_atom": 1.8, "centre_eV": -3.41, "lower_mark_eV": -7.3, "upper_mark_eV": -0.4}, "P 3p": {"electrons_per_atom": 3.4, "centre_eV": -5.04, "lower_mark_eV": -7.4, "upper_mark_eV": -1.0}}, "states_at_the_fermi_level_per_eV_per_atom": 0.36, "mean_states_per_eV_per_atom_in_ranges_from_the_fermi_level": {"−1.5 to 0 eV": 0.57, "−0.3 to 0 eV": 0.43, "0 to 0.3 eV": 0.3, "0 to 1.5 eV": 0.31}, "shares_at_the_fermi_level_percent": {"Pt 5d": 38, "In 5p": 19, "P 3p": 15, "In 5s": 5, "the rest": 22}, "states_at_the_fermi_level_per_eV_per_atom_of_its_element": {"Pt 5d": 0.24, "In 5s": 0.12, "In 5p": 0.42, "P 3p": 0.32}}, "ground_state": {"method": "r²SCAN", "program": "our DFT code", "energy_above_hull_meV_per_atom": 73, "magnetic_order": "none"}, "notes_on_the_results": {"notes": ["Within 1.5 eV of the Fermi level the density of states, per eV and atom and averaged over about 0.1 eV, is highest (1.04) at the lower end of that range. Within 1.5 eV of the Fermi level it is lowest (0.29) at +0.75 eV."]}, "run_times": {"this_property": ["Our DFT code, r²SCAN single point with density of states (12 atoms, 9×9×9 k-mesh, 17×17×17 k-mesh for the density of states): 47 s on 16 vCPUs (AMD EPYC)."]}}